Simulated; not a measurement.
{"fragment": "chain-C6", "formula": "C6", "abbreviations": {"chain-C6": "a chain of bare carbon atoms, C6"}, "face": "δ-Ni₂Si(100)", "about": "Part of a survey of atoms and small clusters of C, B, Si and P, some with N or O, which a precursor or co-reactant might leave in the thermal atomic layer deposition of Ni2Si on itself. The slab was cut from the crystal at rev-vdW-DF2's lattice (a = 5.016, b = 3.715, c = 7.040 Å), and is 6.9 Å thick, with its lowest 44% of atoms held and Ni outermost. In rev-vdW-DF2 it had the lowest surface energy, by only 1 to 3%, of 57 endings of 9 low-index faces that aren't polar, each in its smallest cell, at chemical potentials midway between those of the film's equilibria with its two neighbouring solids. In rev-vdW-DF2's tests of this slab with Cl, CO and an adatom, a finer k-mesh than the energies' moved an energy of adsorption by up to 0.007 eV (0.5%), a wider cell (where the site was the same) by 0.009 eV (0.7%), and more held layers by 0.07 eV (5.0%), where the percentages are of those energies' mean size. The film is taken to be this form of the crystal, though it may grow in another, or be amorphous.", "method": "Plane-wave PAW DFT. rev-vdW-DF2 made the structures and vibrations, from starts that learned potentials proposed, and r²SCAN+rVV10, optB88-vdW and RPBE are single points on those structures. optB88-vdW is close kin to rev-vdW-DF2, so their agreement shows little, and RPBE has no dispersion, so it binds large fragments too weakly. A star marks what is adsorbed. Each fragment is alone in its cell on a clean face, where a film that grows is crowded and rough. Energies are electronic, with no zero-point energy unless they say so. The slab is Ni48Si24, with its lowest 32 atoms held, in a cell of 1.05 nm² by 22.5 Å, with a dipole correction. Its k-mesh is 2×2 shifted for structures and 3×3 for energies, which are extrapolated from a Gaussian smearing of 0.2 eV. Each energy had a search for lower electronic states. rev-vdW-DF2's also tested for a magnet, and the other methods have spin only where it found one. Free molecules and solids were relaxed in rev-vdW-DF2 too, in cells and meshes of their own, and each method has one cutoff for them and the slab. Atoms count as bonded within 1.22 times the sum of their covalent radii plus 0.1 Å, and hollows of different stacking aren't told apart. Wavenumbers are with the slab held still, so by the reduced mass the stretch of a bond to one of its atoms is too low, by up to about half where that atom is much the lighter.", "search": "The learned potential PET-MAD relaxed 112 starts, which were made by docking it at random sites. It then tried 96 changes to the lowest. Another learned potential relaxed 144 more starts. DFT relaxed 5 of the proposed structures.", "known_errors": ["Against 9 binding energies of H, O and small molecules on Ru, Rh and Ir, derived from measurements, the mean absolute error was 0.33 eV (29% of the mean size) in rev-vdW-DF2, 0.49 (43%) in r²SCAN+rVV10, 0.33 (29%) in optB88-vdW and 0.29 (25%) in RPBE. In rev-vdW-DF2, all of them were too strong. RPBE's error is mostly that of NH₃ and two alkanes, which it binds too weakly or not at all. In rev-vdW-DF2, 7 differences between them of over 0.2 eV (0.61 on average) were 25% off, and 100% had the right sign. So rev-vdW-DF2 missed our pass mark (0.2 eV and 25%, with differences under 50% off and 85% right in sign). Trends between faces are barely tested. No measured case had a halogen, a precursor or a large ligand, or was on Mo or a compound.", "No measured case had B, Si, P, a bare cluster or a C–C scission, and the error in an energy of formation grows with each atom.", "A random 75 early fragments were searched again, about three times as hard and from another seed. In rev-vdW-DF2 that found a state over 0.1 eV lower (3% of a mean formation energy) in 6 of them, by at most 0.8 eV. The larger ones among them had had about 50 to 65 starts on PET-MAD, where later ones have 112."], "first_starts_that_became_something_else_on_PET-MAD": {"ring-C6*": 1}, "formation_energy_eV": {"reaction": "6 CH4(g) → chain-C6* + 12 H2(g)", "rev-vdW-DF2": 11.33, "r²SCAN+rVV10": 12.41, "optB88-vdW": 11.27, "RPBE": 12.79, "range": "1.52 eV, 13% of their mean size (1.14 eV without RPBE)", "signs": "agree"}, "formation_energy_per_atom_eV": {"rev-vdW-DF2": 1.89, "r²SCAN+rVV10": 2.07, "optB88-vdW": 1.88, "RPBE": 2.13}, "in_rev-vdW-DF2": {"bonded": "C to 3 Ni and 1 Si; C to 1 Ni (×2); C to 2 Ni", "bonds_to_the_slab_Å": {"C1–Ni(s)": [1.92, 2.02, 2.31], "C1–Si(s)": [1.99], "C2–Ni(s)": [1.99], "C5–Ni(s)": [2.15], "C6–Ni(s)": [1.83, 2.08]}, "own_bonds_Å": {"C1–C2": 1.34, "C2–C3": 1.33, "C3–C4": 1.26, "C4–C5": 1.32, "C5–C6": 1.29}, "bader_charge_e": -1.47, "bader_charges_e": {"C1": -0.74, "C2": -0.16, "C3": 0.0, "C4": -0.08, "C5": -0.25, "C6": -0.24}, "work_function_eV": {"clean": 4.95, "with_it": 5.25}, "d_band_centre_of_the_bonded_atoms_when_clean_eV": -1.51, "largest_move_of_a_slab_atom_Å": 0.45, "wavenumbers_cm-1": "84 163 195 222 276 302 325 370 406 408 426 437 440 804 1172 1537 1840 1913", "poses_and_their_eV_above_it_on_the_structures_mesh": [["C to 3 Ni and 1 Si; C to 1 Ni (×2); C to 2 Ni", 0.0], ["C to 2 Ni; C to 1 Ni (×2); C to 3 Ni and 1 Si", 0.0], ["C to 2 Ni; C to 1 Ni (×3)", 0.21], ["C to 1 Ni and 1 Si; C to 1 Ni (×3); C to 2 Ni", 0.24], ["C to 2 Ni; C to 1 Ni (×2); C to 3 Ni and 1 Si", 0.24]], "structure_Å": "C1 0.00 0.00 0.76; C2 0.01 -1.10 1.52; C3 -0.64 -2.06 2.17; C4 -1.26 -3.16 2.20; C5 -1.91 -4.26 1.86; C6 -2.60 -5.27 1.43; Ni(s) -0.61 -0.74 -1.34; Si(s) 1.01 0.94 -0.67; Ni(s) 1.37 -1.32 0.09; Ni(s) -1.25 1.26 0.04; Ni(s) -1.60 -4.55 -0.25; Ni(s) -3.35 -6.36 0.17"}, "run_times": ["a search for a fragment's poses with the learned potential PET-MAD (78 atoms): 613 s on 16 vCPUs (AMD EPYC).", "relaxations with a learned potential, and not DFT (78 atoms): 29 s on one shared H100.", "rev-vdW-DF2 relaxation of a slab, 6 runs (72 to 78 atoms): 23 to 164 s each on 16 vCPUs (AMD EPYC, Intel Xeon).", "rev-vdW-DF2 single point on a slab, with a search for lower electronic states, 3 runs (72 to 78 atoms): 21 to 206 s each on 16 vCPUs (AMD EPYC).", "r²SCAN+rVV10 single point on a slab, with a search for lower electronic states, 2 runs (72 to 78 atoms): 89 to 414 s each on 16 vCPUs (AMD EPYC, Intel Xeon).", "optB88-vdW single point on a slab, with a search for lower electronic states, 2 runs (72 to 78 atoms): 32 to 98 s each on 16 vCPUs (AMD EPYC, Intel Xeon).", "RPBE single point on a slab, with a search for lower electronic states, 2 runs (72 to 78 atoms): 26 to 29 s each on 16 vCPUs (AMD EPYC).", "rev-vdW-DF2 force constants of an adsorbate by finite differences in the DFT code (78 atoms): 516 s on 16 vCPUs (AMD EPYC)."]}